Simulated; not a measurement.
{"film": "amorphous In–Zn oxide (In:Zn = 5:1)", "defect": "one H in an oxygen vacancy", "method": "Plane-wave PAW DFT in VASP 6.6.1, with the potentials In_d, Ga_d_GW, Zn, O and H, at 450 eV, in a periodic amorphous cell of about 72 metal atoms, made self-consistent at the one k-point (¼, ¼, ¼). Each run begins with a rough one in PBEsol, which in a charged cell gives a BRMIX warning, as it starts from neutral atoms. Every run is a single point at a structure that r²SCAN relaxed in our DFT code, in a cell that a learned potential had quenched. A defect's structure is a minimum from a search about one site. It needn't be the lowest there, nor its charge the stable one. The cell has one defect for about 100 O, and a uniform background cancels any charge. Its O are matched to the perfect film's by the least movement, which also names any vacant site, and a distance from the defect is from the nearest of that site and its H. r²SCAN and LAK are meta-GGAs, and HSE06 is a screened hybrid. A shift is a core electron's binding energy, as XPS sees it, less its element's mean in the perfect cell. An initial-state shift has no hole, and is that of the depth of r²SCAN's 1s level, for the metals too. A shift with the hole comes from the cost in total energy of taking an electron from one atom's O 1s, In 3d, Ga 2p or Zn 2p shell and out of the cell, while the valence electrons relax, without spin, and the atoms and the other core electrons are held. That cost less the 1s level's depth is set against its mean over eight O, or two atoms of that metal, drawn at random from the perfect cell, and the difference is added to the initial-state shift. A defect's cell is aligned with the perfect one on the levels of the half of the atoms that lie furthest from the defect. The atoms described are any hydroxyl's O, the nearest metal to any H on metal and, where electrons are trapped, the nearby metal or pair of metals whose spheres gain most s electrons in r²SCAN. Beside an H, those must also match the metals that hold the electrons in our DFT code. If that leaves no O or no metal, the most changed one is added, which is that within 4 Å whose 1s level the defect moves most, up or down. In, Ga and Zn count as bonded to O within 2.65, 2.35 and 2.5 Å, and to H within 2.45, 2.2 and 2.25, and H to O within 1.3.", "film's_making": "The film is modelled by 7 cubic, periodic and stoichiometric cells of 174 atoms, with no surface and no hydrogen of their own. A learned potential cooled each from a melt, at 30 K/ps from 1,900 to 700 K, at no pressure. Most compositions were cooled more slowly, but those like this one then tend to crystallise. 1 more of this film's cells was dropped for beginning to crystallise. r²SCAN relaxed the cells to zero pressure, though a cube keeps a shear stress of about 1 GPa, and aged them: it put a vacancy (neutral, and +2) or a proton at each O, or a hydride beside each metal atom, relaxed, undid that and relaxed again, and kept any form that was over 0.04 eV lower with no O–O or metal–metal bond. A wider search can still find lower ones. A sputtered or ALD film isn't made so, and its structure may differ.", "known_errors": "An initial-state shift can have the wrong sign beside a defect: in our first 450 or so defects, r²SCAN's hole added 0.4 to 1.0 eV at a hydroxyl, and took 0.3 to 1.0 eV from a metal with trapped electrons, 0.2 ± 0.1 from a hydride's metal and 0.1 ± 0.2 from an O beside a vacancy. Beside a charged defect that was alone, with no free carriers, the shifts would be roughly 0.2 eV higher for each positive charge and lower for each negative one, which can be 100% of them, and that isn't added. The few drawn atoms leave the zero of the shifts with a hole unsure by about 0.04 eV, or 8% of a shift of 0.5 eV. In five defects' cells, a cutoff of 600 eV or four k-points moved r²SCAN's shifts by at most 0.01 eV, or 2% of their mean size. Between gases, such shifts were within about 5% of those of PySCF with all electrons, though each metal had only two or three gases. No larger cell was tried, and no second code has repeated a film.", "lab_check": "Against hydroxyls' measured O 1s shifts in eight crystalline hydroxides and oxyhydroxides, r²SCAN's were 14% (0.16 eV) off on average, mostly too small, which passes our bar of 25%. LAK's and HSE06's were 12% off. In amorphous InGaZnO₄, ZnGa₂O₄ and ZnAl₂O₄, seven separations of O 1s from a metal's line, less the same in that metal's own oxide, were 92% (0.23 eV) off in r²SCAN, which misses that bar, though the sources themselves scatter by 0.1 to 0.3 eV. The shifts of metal–metal bonds in GaSe and InSe had the right sign and were 33% too small, but are too few for a test. No shift at a vacancy or a hydride was checked.", "series": "XPS shifts: single H atoms in oxygen vacancies in amorphous In–Zn oxide (In:Zn = 5:1)", "cell": {"name": "cell 2, site 81", "atoms_with_no_defect": "In60 Zn12 O102", "side_Å": 13.31, "film's_density_g/cm³": 6.63}, "charge": "−1", "hydrogen_is": "H on metal", "metals_about_the_vacant_site_in_the_perfect_film": "In3", "atoms_within_4_Å_of_the_defect_or_described_below,_by_their_numbers_in_this_cell,_xyz_in_Å": "the vacant site: 2.57 -0.89 -0.57; H 173: 0.00 0.00 0.00; In 30: 3.34 -1.92 -1.38; In 40: -0.23 1.20 1.23; In 57: 1.95 -1.46 1.17; In 47: -0.63 -1.57 -1.38; In 45: 4.12 0.54 0.26; O 131: 0.08 -2.28 0.43; O 96: 0.36 0.10 -2.48; O 162: -2.21 -0.14 -1.29; O 151: 2.19 1.46 0.44; O 157: -0.11 2.40 -0.98; O 152: 5.26 -1.09 -0.66; O 110: 0.89 -0.33 2.58; In 17: 1.68 1.57 -1.64; O 141: -1.87 -0.22 2.11; O 119: 3.01 -1.32 -3.32; O 134: 3.66 -0.36 2.13; O 144: 3.99 1.64 -1.70; In 23: -1.53 1.60 -2.39; O 140: 0.69 -2.76 -2.63; In 56: -3.32 -0.33 0.45; O 92: 3.60 -4.03 -1.22; O 145: -1.68 2.89 1.35; O 98: 2.11 -3.33 2.15; O 104: 0.68 2.48 2.69; In 4: 3.37 -4.38 0.86; In 13: -0.50 -1.55 3.56; In 2: 0.97 -1.17 -4.14", "about_this_form": ["Its H is bonded as at charge +1, and metals nearby trap the two further electrons. Except in Ga-rich films with no In, such forms nearly always lie over their site's form at +1 in HSE06, even with the Fermi level at the conduction edge."], "atoms": [{"line": "O 1s of atom 162", "is": "the most changed O within 4 Å", "neighbours_(and_how_many_O_each_metal_has)": "In at 2.07 Å (5 O), In at 2.14 Å (5 O), In at 2.17 Å (6 O), In at 2.64 Å (6 O)", "from_the_defect_Å": 2.57, "in_the_perfect_film": "In at 2.10 Å (5 O), In at 2.23 Å (5 O), In at 2.27 Å (6 O), In at 2.37 Å (6 O)", "moved_from_there_Å": 1.2, "initial-state_shift_in_r²SCAN_eV": -0.26, "of_which_the_change_from_the_perfect_film_eV": -0.53, "shift_with_the_hole_eV": {"r²SCAN": -0.3, "LAK": -0.32, "HSE06": -0.31}}, {"line": "In 3d of atom 40", "is": "the nearest metal to an H on metal", "neighbours": "O at 2.15, 2.23, 2.33, 2.34, 2.51 and 2.56 Å; H at 1.73 Å; nearest metal Zn at 3.29 Å", "from_the_defect_Å": 1.73, "in_the_perfect_film": "O at 2.17, 2.21, 2.26, 2.27, 2.27 and 2.29 Å; nearest metal Zn at 3.25 Å", "moved_from_there_Å": 0.23, "initial-state_shift_in_r²SCAN_eV": 0.22, "of_which_the_change_from_the_perfect_film_eV": -0.36, "shift_with_the_hole_eV": {"r²SCAN": -0.05, "LAK": -0.03, "HSE06": -0.11}}, {"line": "In 3d of atom 30", "is": "a metal with a share of the trapped electrons", "neighbours": "O at 2.06, 2.14 and 2.21 Å; nearest metal In at 2.94 Å", "from_the_defect_Å": 1.52, "in_the_perfect_film": "O at 2.07, 2.09, 2.11, 2.11 and 2.23 Å; nearest metal Zn at 3.10 Å", "moved_from_there_Å": 0.67, "s_electrons_gained_in_r²SCAN": 0.13, "initial-state_shift_in_r²SCAN_eV": 0.72, "of_which_the_change_from_the_perfect_film_eV": 0.69, "shift_with_the_hole_eV": {"r²SCAN": 0.15, "LAK": 0.15, "HSE06": 0.15}}, {"line": "In 3d of atom 57", "is": "a metal with a share of the trapped electrons", "neighbours": "O at 2.09, 2.12, 2.18 and 2.25 Å; nearest metal In at 2.94 Å", "from_the_defect_Å": 1.93, "in_the_perfect_film": "O at 2.06, 2.09, 2.10, 2.14 and 2.16 Å; nearest metal Zn at 3.06 Å", "moved_from_there_Å": 0.19, "s_electrons_gained_in_r²SCAN": 0.06, "initial-state_shift_in_r²SCAN_eV": 0.27, "of_which_the_change_from_the_perfect_film_eV": 0.41, "shift_with_the_hole_eV": {"r²SCAN": -0.22, "LAK": -0.26, "HSE06": -0.24}}], "other_atoms_within_4_Å": {"columns": "the atom (and its neighbours), its distance from the defect in Å, its initial-state shift in r²SCAN, and the change in that from the perfect film, in eV", "rows": ["In 47 (5 O and 1 H, was 5 O) 2.18 -0.05 -0.10", "In 45 (5 O, was 6 O) 2.26 0.17 0.29", "O 131 (In3) 2.33 -0.18 -0.12", "O 96 (In4) 2.50 -0.21 -0.29", "O 151 (In4) 2.58 0.00 0.11", "O 157 (In4) 2.60 -0.36 -0.22", "O 152 (In3Zn) 2.70 0.40 0.09", "O 110 (In3Zn) 2.75 0.03 -0.35", "In 17 (5 O) 2.82 -0.01 -0.14", "O 141 (In4, was In3) 2.83 0.26 0.45", "O 119 (In3Zn) 2.83 0.28 0.13", "O 134 (In3Zn) 2.96 -0.05 -0.02", "O 144 (In3Zn) 3.11 -0.01 0.01", "In 23 (6 O) 3.26 -0.22 -0.05", "O 140 (In3Zn) 3.36 -0.51 -0.01", "In 56 (5 O) 3.36 0.29 0.21", "O 92 (In4) 3.37 0.65 0.03", "O 145 (In4) 3.60 -0.21 -0.10", "O 98 (In4, was In3) 3.68 -0.01 -0.01", "O 104 (In3Zn) 3.72 -0.10 0.18", "In 4 (5 O) 3.85 0.26 0.15", "In 13 (5 O) 3.91 0.13 0.13", "In 2 (6 O) 3.92 -0.35 0.03"]}, "initial-state_shifts_in_r²SCAN_of_the_cell's_101_O": {"mean_change_from_the_perfect_film_of_the_16_within_4_Å_eV": -0.04, "greatest_eV": {"here": 0.68, "at_the_same_sites_in_the_perfect_film": 0.62}, "number_over_+0.8_eV": {"here": 0, "at_the_same_sites_in_the_perfect_film": 0}}, "rough_addition_to_the_shifts_beside_the_defect_if_it_were_alone,_with_no_background_or_free_carriers,_as_a_point_charge_in_the_film's_calculated_static_permittivity_eV": -0.17, "mean_seconds_for_one_hole_on_16_vCPUs,_with_the_last_two_starting_from_r²SCAN's_orbitals": {"the start in PBEsol": 229, "r²SCAN": 369, "LAK": 553, "HSE06": 2583}, "run_times": ["r²SCAN ground state, with core levels and field gradients, in VASP, 2 runs (174 atoms): 527 to 627 s each on 16 vCPUs (AMD EPYC, Intel Xeon).", "single points with a core hole in r²SCAN, then LAK, then HSE06, in VASP, 4 runs (174 atoms): 3,205 to 4,782 s each on 16 vCPUs (AMD EPYC, Intel Xeon).", "LAK ground state, with core levels and field gradients, in VASP (174 atoms): 815 s on 16 vCPUs (AMD EPYC).", "HSE06 ground state, with core levels and field gradients, in VASP (174 atoms): 2,839 s on 16 vCPUs (AMD EPYC)."]}